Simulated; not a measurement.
{"formula": "Y3Ag2Zn7", "space_group": "R-3m", "property": "optical response and colour of a metal", "method": {"name": "r²SCAN", "program": "dft", "known_error": "In our tests on 21 metals, its reflectance near 633 nm missed the measured one by 4 percentage points in the median, but by 19 to 28 in copper, TiN and AuAl₂, and in an earlier test by 38 in VN."}, "notes": ["The spectrum is that of independent particles, without local fields or spin–orbit coupling. The free electrons' damping isn't calculated, but taken as 0.1 eV. The transitions between bands are smeared by 0.1 eV, and their lifetimes, which would smooth peaks and dips, are left out.", "A reflectance is a flat surface's at normal incidence, and the colour is that of its mirror reflection in daylight. They and ε are means over polarisations. The film is free-standing and has that mean ε, and the sunlight is AM1.5G. The sphere is far smaller than the wavelength, and a value for a range is a mean over photon energy. The dip is the lowest clear local minimum from 390 to 750 nm, and its place is only rough.", "The lowest plasmon is taken as the first energy at which ε₁ rises through zero with an ε₂ under 2, or under 5 if that zero is sharp. The strongest peak of energy loss can lie far higher. Over 8 eV ε₁ often grazes zero, so the plasmon can be many eV wide, and another zero could have counted. Its energy hasn't been tested against measurement."], "structure": {"cell": {"a": 5.411, "c": 26.126}, "sites": [["Y", "3a", 0, 0, 0], ["Y", "6c", 0, 0, 0.1411], ["Ag", "6c", 0, 0, 0.3348], ["Zn", "3b", 0, 0, 0.5], ["Zn", "18h", 0.1636, 0.8364, 0.2489]], "relaxed_in": "r²SCAN", "starting_structure": "a calculated one from the Alexandria database"}, "values": {"unscreened_plasma_energy_of_free_electrons_eV": 4.58, "least_unscreened_plasma_energy_over_polarisations_eV": 4.05, "polarisation_of_plasmon_and_onset": "across c", "lowest_plasmon_eV": 12.03, "interband_onset_eV": null, "reflectance_percent": {"450 nm": 33, "550 nm": 53, "633 nm": 70, "650 nm": 71}, "permittivity_at_633_nm": {"ε1": -9.7, "ε2": 7.9}, "dip_in_reflectance": {"wavelength_nm": 440, "reflectance_percent": 33}, "interband_ε2": {"0.5 eV": 119, "0.75 eV": 68, "1 eV": 34, "1.25 eV": 22, "1.5 eV": 14, "2 eV": 7.3, "3 eV": 9.5, "5 eV": 8.6}, "plasmonic_quality_−ε1/ε2_at_633_nm": 1.2, "colour_CIELAB": {"L*": 79, "a*": 7, "b*": 23, "C*": 24}, "sunlight_absorbed_by_an_opaque_piece_percent": 32, "daylight_through_a_10_nm_film_percent": 49, "width_of_hyperbolic_range_eV": 0.0, "absorption_of_a_small_sphere_in_water_um2_per_um3": {"400 to 700 nm": 27, "700 to 1350 nm": 3.8}, "mean_interband_ε2_from_800_to_2500_nm": 46}, "ground_state": {"method": "r²SCAN", "program": "dft", "energy_above_hull_meV_per_atom": 49, "magnetic_order": "none"}, "notes_on_the_results": {"notes": ["The free electrons' plasma energy is 4.58 eV (4.8 across c and 4.0 along c). The plasmon is given for light polarised across c, where the crystal conducts best. That polarisation's ε₁ first rises through zero at 2.54 eV, but with an ε₂ of 7.0 that is too damped to count as a plasmon. The lowest zero that is sharp, or has little loss, is the plasmon at 12.03 eV.", "Up to 8 eV, the mean ε₂ of the transitions between bands has a local peak of 12 at 3.4 eV. For light polarised across c, the ε₂ of the transitions between bands is already over 1 at 0.3 eV, the lowest energy that is looked at, so no onset is given. A clear window, in which it stays under 1 just above the plasmon, is looked for only where the plasmon lies under 5 eV.", "At 633 nm, depending on the polarisation, it reflects 68% across c and 73% along c, a contrast of 5 points.", "Between 0.5 and 5 eV, a small sphere of it in water absorbs with its most prominent peak at 2.36 eV, where its cross-section for each volume is 39 μm² per μm³ and ε is −4.2 + 6.1i for the polarisation that absorbs most. By 5 eV that cross-section has risen further, to 63. The sphere's plasmon needs ε₁ near −3.5 and a small ε₂.", "From 3.47 eV to 3.96 eV, ε₁ is negative for one polarisation and positive for another, and that is the widest of several such stretches. But to count as hyperbolic it has to be larger in size than ε₂ in both, and no such range is 0.05 eV wide. Within that stretch it comes nearest at 3.60 eV, where ε is −0.78 + 12i across c and 0.55 + 11i along c."]}, "run_times": {"this_property": ["r²SCAN single point with independent-particle optics (12 atoms, 256 k-points, 161 bands, k·p interpolation between the k-points): 2.0 min on 4 vCPUs (AMD EPYC)."]}}